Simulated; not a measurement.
{"formula": "AcRuTlH6", "space_group": "P3m1", "property": "effective masses", "method": {"name": "r²SCAN without spin–orbit coupling or phonons, as the bare bands' conductivity masses, averaged over each edge's carriers at 300 K", "program": "The DFT code and BoltzTraP2 26.3.1", "known_error": "We have no test on the edges of a gap that may lie between d levels, whose masses depend strongly on the functional."}, "notes": ["A carrier's mass is the harmonic mean over directions.", "The distance to the next band is the least at one k-point, among the states within 0.1 eV of the edge.", "Spin–orbit coupling on its heavy atoms can change the masses markedly.", "Coordinates of k are in the reciprocal axes of the conventional cell.", "The remaining notes are on the crystal's structure and ground state.", "The gap in r²SCAN is typically 20 to 30% too narrow, by our tests."], "structure": {"cell": {"a": 5.054, "c": 4.745}, "sites": [["Ac", "1a", 0, 0, 0], ["Ru", "1b", "1/3", "2/3", 0.3208], ["Tl", "1c", "2/3", "1/3", 0.5859], ["H", "3d", 0.1643, 0.8357, 0.5084], ["H", "3d", 0.488, 0.512, 0.1082]], "relaxed_in": "r²SCAN", "starting_structure": "a calculated one from the Alexandria database"}, "values": {"electron_mass_mₑ": 1.0, "electron_masses_by_direction_mₑ": {"in the ab plane": 0.96, "along c": 1.2}, "electron_density_of_states_mass_mₑ": 3.5, "effective_density_of_conduction_states_at_300_K_per_cm3": 1.6e+20, "conduction_bottom_at": "near k = (0.42, 0, 0.2)", "distance_to_the_next_conduction_band_eV": 0.53, "hole_mass_mₑ": 0.85, "hole_masses_by_direction_mₑ": {"in the ab plane": 2.8, "along c": 0.36}, "hole_density_of_states_mass_mₑ": 2.5, "effective_density_of_valence_states_at_300_K_per_cm3": 9.8e+19, "valence_top_at": "K", "distance_to_the_next_valence_band_eV": 0.89}, "ground_state": {"method": "r²SCAN", "program": "dft", "energy_above_hull_meV_per_atom": 0, "magnetic_order": "none"}, "run_times": {"this_property": ["r²SCAN single point with band energies, 2 runs (9 atoms, 5×5×5 k-mesh): 6 s (bands at 1 k-point) and 15 s (bands at 70 k-points) on 4 vCPUs (Intel Xeon).", "r²SCAN single point with band energies, 4 runs (9 atoms, 5×5×5 k-mesh): from 7 s to 19 s (both of those: bands at 320 k-points) on 16 vCPUs (Intel Xeon), summing to 48 s.", "BoltzTraP2, band interpolation and Boltzmann transport (9 atoms, 3 bands, 572 irreducible k-points): 7 s on 4 vCPUs (AMD EPYC).", "Together these used 15 vCPU-minutes."]}}